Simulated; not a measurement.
{"material": "GaN with Y on 16.7% of the cation sites, stress-free", "wanted": "its permittivity, stiffness and piezoelectric constants", "series": ["GaN with 8 X on cation sites, in a cell of 48 formula units, stress-free: the element X changes", "Wurtzites with 8 Y on cation sites, in a cell of 48 formula units, stress-free: the host changes", "GaN with n Y on cation sites, in a cell of 48 formula units, stress-free: the number n changes"], "method": "Plane-wave PAW DFT in our DFT code, at 0 K, in a neutral periodic cell of 48 formula units, Ga40Y8N48, with a smooth cutoff centred at 570 eV (510 in HSE06). Structures were searched with the learned potential PET-MAD, and relaxed on the forces of r²SCAN+rVV10. The cations are in one fixed quasi-random arrangement. The cell's a and c are relaxed, and it keeps its hexagonal shape. Values in r²SCAN, PBEsol, LDA and HSE06 are each relaxed again in that functional, on its own lattice. Gaps are between the last filled and the first empty level on four k-points that include Γ, after a search for lower electronic states. Optical permittivities and Born charges are by perturbation theory, on k-points that our DFT code refines. The ions' harmonic response, the stiffness and the Berry phases are by finite differences on a shifted 2×2×2 k-mesh, and in HSE06 on those four points.", "definitions": "Permittivities are relative and at fixed strain, stiffnesses are at fixed field, and piezoelectric constants are the proper ones. All are those of one domain, with no part from moving walls, hopping defects or a change of phase. Axis 3 is c, from a cation to the anion that it bonds along c, and the tensors are averaged about it. d33f = e33/C33 and e31f = e31 − e33·C13/C33 are a clamped film's, kt² = e33²/(e33² + ε₀·ε33·C33), and the sound speed is the longitudinal one at open circuit. The effective polar frequency is that at which one vibration with all the Born charges' strength would give the ions' part of the permittivity. The shifts are means along axis 3, for a field or a strain along it, and linearity is tested only there. Coordinations are Hoppe's effective ones.", "known_errors": ["Mean errors of r²SCAN+rVV10 against measurements at room temperature, with marks that were set beforehand: undoped wurtzites' stiffness, 5% on 15 values (mark 10%); undoped wurtzites' piezoelectric constants, 17% on 6 values (mark 20%); undoped wurtzites' static permittivity, 8% on 5 values (mark 15%); d33 in wurtzite alloys other than AlScN, 57% on 4 values (mark 30%), which misses; their gain in d33, 37% on 6 changes with doping (mark 50%); wurtzites' optical permittivity, 12% on 11 values (mark 10%) and 37% on 5 changes with doping (mark 50%), which misses.", "For GaN alone, the sizes were off by these amounts: static permittivity +0 to +1% (2 values); stiffness −2 to +5% (5 values); optical permittivity +1% (1 value).", "Most alloys' measured values are films' or resonators', and laboratories differ by up to about half, so that error may not all be the method's. Strained films, GaN's piezoelectric constants and hosts other than AlN, GaN and ZnO weren't checked against measurements.", "Against denser k-meshes, in three alloys, the semilocal permittivities, stiffnesses and e33 moved by 0.2% at most, and the shears' e by under 2%.", "In 8 polar cells VASP, along our DFT code's patterns of shifts, differed on average by 12.6% in the ions' part of ε33, 1.2% in e33 and 0.3% in C33.", "In 12 nitride alloys, the standard deviation between two or three quasi-random arrangements was 0 to 8% in e33, 1 to 12% in d33f and 0 to 5% in ε33."], "phases": {"wurtzite": {"static_permittivity_33": {"r²SCAN+rVV10": 12.55, "r²SCAN": 12.65, "PBEsol": 13.28, "LDA": 12.81, "HSE06": 12.24}, "static_permittivity_11": {"r²SCAN+rVV10": 10.64, "r²SCAN": 10.71, "PBEsol": 11.22, "LDA": 10.85, "HSE06": 10.26}, "optical_permittivity_33": {"r²SCAN+rVV10": 5.86, "r²SCAN": 5.84, "PBEsol": 6.4, "LDA": 6.23, "HSE06": 5.47}, "optical_permittivity_11": {"r²SCAN+rVV10": 5.76, "r²SCAN": 5.74, "PBEsol": 6.27, "LDA": 6.12, "HSE06": 5.37}, "e33_C_per_m2": {"r²SCAN+rVV10": 1.36, "r²SCAN": 1.29, "PBEsol": 1.35, "LDA": 1.43, "HSE06": 1.34}, "e31_C_per_m2": {"r²SCAN+rVV10": -0.59, "r²SCAN": -0.55, "PBEsol": -0.57, "LDA": -0.62, "HSE06": -0.56}, "e15_C_per_m2": {"r²SCAN+rVV10": -0.36, "r²SCAN": -0.33, "PBEsol": -0.34, "LDA": -0.37, "HSE06": -0.33}, "d33_pm_per_V": {"r²SCAN+rVV10": 7.6, "r²SCAN": 7.2, "PBEsol": 8.0, "LDA": 8.1, "HSE06": 7.3}, "d31_pm_per_V": {"r²SCAN+rVV10": -3.5, "r²SCAN": -3.2, "PBEsol": -3.6, "LDA": -3.7, "HSE06": -3.3}, "d15_pm_per_V": {"r²SCAN+rVV10": -4.7, "r²SCAN": -4.3, "PBEsol": -4.7, "LDA": -4.9, "HSE06": -4.1}, "d33f_pm_per_V": {"r²SCAN+rVV10": 4.8, "r²SCAN": 4.6, "PBEsol": 5.05, "LDA": 5.02, "HSE06": 4.73}, "e31f_C_per_m2": {"r²SCAN+rVV10": -1.14, "r²SCAN": -1.06, "PBEsol": -1.13, "LDA": -1.21, "HSE06": -1.09}, "thickness_coupling_kt2_percent": {"r²SCAN+rVV10": 5.5, "r²SCAN": 5.0, "PBEsol": 5.5, "LDA": 5.9, "HSE06": 5.5}, "C33_GPa": {"r²SCAN+rVV10": 283, "r²SCAN": 281, "PBEsol": 267, "LDA": 284, "HSE06": 284}, "C11_GPa": {"r²SCAN+rVV10": 288, "r²SCAN": 286, "PBEsol": 274, "LDA": 290, "HSE06": 293}, "C12_GPa": {"r²SCAN+rVV10": 135, "r²SCAN": 130, "PBEsol": 127, "LDA": 137, "HSE06": 131}, "C13_GPa": {"r²SCAN+rVV10": 115, "r²SCAN": 111, "PBEsol": 110, "LDA": 119, "HSE06": 112}, "C44_GPa": {"r²SCAN+rVV10": 76, "r²SCAN": 77, "PBEsol": 72, "LDA": 75, "HSE06": 80}, "sound_speed_along_c_km_per_s": {"r²SCAN+rVV10": 7.14, "r²SCAN": 7.12, "PBEsol": 6.93, "LDA": 7.07, "HSE06": 7.16}, "gap_eV": {"r²SCAN+rVV10": 2.33, "r²SCAN": 2.33, "PBEsol": 1.89, "LDA": 2.07, "HSE06": 3.13}, "lattice_constants_A": {"r²SCAN+rVV10": [3.284, 5.246], "r²SCAN": [3.292, 5.258], "PBEsol": [3.287, 5.25], "LDA": [3.257, 5.204], "HSE06": [3.292, 5.249]}, "what_explains_them_in_r²SCAN+rVV10": {"c_over_a": 1.597, "mean_u": 0.3822, "least_and_most_buckling_of_a_column_A": [0.3, 0.71], "volume_per_cation_site_A3": 24.51, "density_g_per_cm3": 5.89, "by_element": {"Ga": {"coordination": 4.0, "bond_A": 1.959, "bader_charge_e": 1.64, "born_charge_11_33_e": [2.67, 2.77], "shift_against_N_pm_per_MV_per_cm": 0.26, "shift_against_N_pm_per_percent_of_strain": 0.77}, "Y": {"coordination": 4.0, "bond_A": 2.214, "bader_charge_e": 2.0, "born_charge_11_33_e": [3.22, 3.49], "shift_against_N_pm_per_MV_per_cm": 0.52, "shift_against_N_pm_per_percent_of_strain": 2.85}, "N": {"coordination": 3.8, "bond_A": 1.978, "bader_charge_e": -1.7, "born_charge_11_33_e": [-2.76, -2.89]}}, "largest_shear_stress_that_the_held_shape_leaves_GPa": 0.4, "effective_polar_frequency_11_33_per_cm": [517, 462], "ions'_part_of_the_permittivity_33": {"linear": 6.7, "between fields of ±1 MV/cm": 6.7}, "with_the_ions_clamped": {"e33_C_per_m2": -0.86, "C33_GPa": 388}, "ions'_part_of_e33_C_per_m2": {"linear": 2.22, "between strains of ±0.5%": 2.22}}}}, "changes": {"from": "GaN, stress-free", "the wurtzite phase's static permittivity along c": {"r²SCAN+rVV10": 2.01, "r²SCAN": 2.02, "PBEsol": 2.09, "LDA": 2.11, "HSE06": 1.96, "methods_agree_on_the_sign": "yes"}, "the wurtzite phase's e33, in C/m²": {"r²SCAN+rVV10": 0.57, "r²SCAN": 0.56, "PBEsol": 0.6, "LDA": 0.62, "HSE06": 0.57, "methods_agree_on_the_sign": "yes"}, "the wurtzite phase's d33 with its plane clamped, in pm/V": {"r²SCAN+rVV10": 2.84, "r²SCAN": 2.78, "PBEsol": 3.09, "LDA": 3.04, "HSE06": 2.81, "methods_agree_on_the_sign": "yes"}, "the wurtzite phase's thickness coupling kt², in %": {"r²SCAN+rVV10": 3.9, "r²SCAN": 3.6, "PBEsol": 4.0, "LDA": 4.2, "HSE06": 3.9, "methods_agree_on_the_sign": "yes"}, "the wurtzite phase's C33, in GPa": {"r²SCAN+rVV10": -121, "r²SCAN": -118, "PBEsol": -115, "LDA": -125, "HSE06": -117, "methods_agree_on_the_sign": "yes"}}, "r²SCAN+rVV10_structure_of_the_wurtzite_phase": {"cell_A": [[9.853, 0.0, 0.0], [0.0, 11.378, 0.0], [0.0, 0.0, 10.493]], "fractional_positions": {"Ga": "0.0020 0.0009 0.9998; 0.1626 0.2470 0.9980; 0.9975 0.1625 0.2490; 0.1614 0.4082 0.2473; 0.9930 0.0000 0.5004; 0.1558 0.2502 0.4994; 0.9971 0.1667 0.7495; 0.1633 0.4102 0.7526; 0.0085 0.5042 0.9965; 0.1568 0.7561 0.0023; 0.0030 0.6750 0.2505; 0.1569 0.9249 0.2480; 0.9941 0.4997 0.5069; 0.1554 0.7563 0.5007; 0.9964 0.6679 0.7490; 0.1572 0.9213 0.7533; 0.3278 0.9994 0.0025; 0.4987 0.2517 0.0053; 0.3289 0.1742 0.2456; 0.5085 0.4017 0.2518; 0.5062 0.2437 0.4951; 0.3288 0.1587 0.7527; 0.3299 0.4898 0.0147; 0.4979 0.7525 0.9988; 0.5040 0.9262 0.2530; 0.5084 0.7533 0.5080; 0.4987 0.9192 0.7495; 0.8338 0.2516 0.9949; 0.6705 0.1603 0.2546; 0.6750 0.9969 0.5027; 0.8336 0.2498 0.5053; 0.6690 0.1639 0.7441; 0.8407 0.4193 0.7547; 0.6644 0.4997 0.0001; 0.8436 0.7502 0.9974; 0.8395 0.9200 0.2536; 0.6768 0.5003 0.5111; 0.8350 0.7492 0.5061; 0.6759 0.6725 0.7534; 0.8412 0.9146 0.7477", "Y": "0.3316 0.0043 0.4903; 0.5065 0.4020 0.7490; 0.3256 0.6724 0.2331; 0.3288 0.4916 0.4798; 0.3270 0.6708 0.7541; 0.6680 0.0021 0.9920; 0.8449 0.4128 0.2468; 0.6694 0.6741 0.2488", "N": "0.9973 0.0047 0.1865; 0.1584 0.2464 0.1844; 0.9946 0.1634 0.4386; 0.1336 0.4056 0.4305; 0.9974 0.0052 0.6875; 0.1635 0.2454 0.6895; 0.9979 0.1656 0.9363; 0.1671 0.4119 0.9412; 0.0255 0.5168 0.1798; 0.1463 0.7700 0.1837; 0.9967 0.6635 0.4398; 0.1438 0.9138 0.4319; 0.0039 0.5006 0.6947; 0.1437 0.7633 0.6857; 0.0035 0.6656 0.9346; 0.1646 0.9194 0.9412; 0.3304 0.0058 0.1973; 0.5043 0.2390 0.1909; 0.3289 0.1934 0.4293; 0.5284 0.4057 0.4422; 0.3264 0.9949 0.7013; 0.4965 0.2184 0.6773; 0.3325 0.1668 0.9423; 0.4950 0.4173 0.9580; 0.3361 0.4741 0.2075; 0.5004 0.7754 0.1786; 0.3322 0.6871 0.4544; 0.5209 0.9114 0.4384; 0.3204 0.4885 0.6892; 0.5181 0.7584 0.6927; 0.3271 0.6606 0.9751; 0.4795 0.9101 0.9333; 0.6718 0.9993 0.2028; 0.8321 0.2302 0.1801; 0.6730 0.1617 0.4423; 0.8338 0.4151 0.4579; 0.6725 0.9975 0.6964; 0.8332 0.2523 0.6924; 0.6638 0.1896 0.9278; 0.8385 0.4203 0.9463; 0.6548 0.4919 0.1826; 0.8518 0.7622 0.1819; 0.6698 0.6639 0.4592; 0.8348 0.9127 0.4424; 0.6855 0.5099 0.6974; 0.8372 0.7520 0.6916; 0.6689 0.6692 0.9453; 0.8534 0.9086 0.9317"}}, "run_times": ["one phase's search with PET-MAD, and its r²SCAN+rVV10 relaxations in our DFT code (96 atoms): 162 s on 4 vCPUs (AMD EPYC).", "one phase's search with PET-MAD, and its r²SCAN+rVV10 relaxations in our DFT code (96 atoms): 152 s on 8 vCPUs (AMD EPYC).", "r²SCAN+rVV10 relaxations and responses to fields and strains, for 1 phase, in our DFT code (96 atoms): 114 s on one H200.", "the phases relaxed again in r²SCAN, in our DFT code, with steps from PET-MAD (96 atoms): 51 s on 4 vCPUs (AMD EPYC).", "r²SCAN relaxations and responses to fields and strains, for 1 phase, in our DFT code (96 atoms): 90 s on one H100.", "the phases relaxed again in PBEsol, in our DFT code, with steps from PET-MAD (96 atoms): 41 s on 4 vCPUs (AMD EPYC).", "PBEsol relaxations and responses to fields and strains, for 1 phase, in our DFT code (96 atoms): 77 s on one H200.", "the phases relaxed again in LDA, in our DFT code, with steps from PET-MAD (96 atoms): 49 s on 4 vCPUs (AMD EPYC).", "LDA relaxations and responses to fields and strains, for 1 phase, in our DFT code (96 atoms): 62 s on one H100.", "HSE06 relaxations and responses to fields and strains, for 1 phase, in our DFT code (96 atoms): 222 s on one H200."]}